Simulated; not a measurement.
{"formula": "Li2CuFeO4", "space_group": "P2/m", "property": "band gap", "method": {"name": "HSE06, without phonons or spin–orbit coupling", "program": "dft", "known_error": "In our tests on 44 magnetic insulators of 3d metals, HSE06 missed the measured gap, mostly an edge of absorption, by 0.7 eV on average, and was usually too wide."}, "notes": ["Whether the gap is direct is judged in the zone of the magnetic cell, which is twice as large as the crystal's primitive cell and folds its bands.", "The remaining notes are on the crystal's structure and ground state.", "r²SCAN binds monovalent Cu in oxides too weakly against divalent Cu and the metal, by about 0.1 eV for each Cu atom in our test against measurement. So it makes Cu₂O unstable against CuO and Cu, though the real one is stable.", "r²SCAN+U can choose the wrong magnetic order, or give one to a crystal that really has none."], "caution": "The crystal's structure or ground state is in some doubt; see the notes after the results.", "values": {"band_gap_eV": 1.87, "gap_type": "indirect", "least_direct_gap_eV": 2.02, "sizes_of_the_largest_moments_within_atomic_spheres_μB": {"Fe": 4.03, "Cu": 1.06, "O": 0.41}}, "structure": {"cell": {"a": 5.038, "b": 2.925, "c": 5.096, "beta": 109.33}, "sites": [["Li", "1a", 0, 0, 0], ["Li", "1e", 0.5, 0.5, 0], ["Cu", "1f", 0, 0.5, 0.5], ["Fe", "1g", 0.5, 0, 0.5], ["O", "2m", 0.2392, 0, 0.7297], ["O", "2n", 0.2545, 0.5, 0.2675]], "relaxed_in": "r²SCAN+U (U = 2.5 eV on Fe)", "starting_structure": "a calculated one from the Alexandria database"}, "ground_state": {"method": "r²SCAN+U", "program": "dft", "energy_above_hull_meV_per_atom": 31, "band_gap_eV": 0.65, "magnetic_order": "antiferromagnetic"}, "notes_on_the_results": {"notes": ["The remaining notes are on the crystal's structure and ground state.", "Another structure of this formula, one from the Materials Project in space group I-4m2, lies 14 meV per atom below the crystal."]}, "run_times": {"this_property": ["HSE06 single point with band energies (16 atoms, 48 k-points, bands at 4 k-points, spin-polarised): 62 s on 16 vCPUs (Intel Xeon)."]}}